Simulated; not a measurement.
{"material": "Pm-3m ThTe(110) on Fm-3m Cu(111)", "family": "joints between two conductors", "design": {"substrate": "Cu", "film": "ThTe", "fit": 1}, "method": "One abrupt interface between two stoichiometric slabs in vacuum, at 0 K, with the film strained to the substrate. Indices are on the axes of each space group's standard setting. Each crystal was relaxed beforehand in r²SCAN+rVV10 in VASP. The learned potential PET-MAD ranked its faces and endings, and with D3 chose the arrangement, and but for magnetic metals and some other magnets set the film's thinning and inner displacements and each slab's far face, which DFT holds as they are. r²SCAN+rVV10 in our DFT code (PAW, 480 eV, dipole correction) relaxed up to 6 Å on each side of the interface, and the same atoms of each slab alone, for up to three pairs of endings. The values are those of the pair with the highest work of separation less the cost of its two cuts, which is the potential's less what the bare slabs gain in DFT.", "check_against_measurements": {"summary": "The works were compared with published values for 30 pairs. The 6 pairs of solid elements, whose values rest on estimated surface energies, were 0.27 J/m² off (root mean square), but the 24 of a metal on a carbide, nitride or boride, mostly measured as liquid drops and then raised by 28% (the median by which the solid metals' calculated surface energies exceed their liquids' measured surface tensions), were 1.3 J/m² too high on average, and their differences hardly beat predicting none (1.15 against 1.26 J/m²). The work functions of 41 faces, nearly all of elements, were 0.31 eV off, and 0.11 eV too low on average. Works between other compounds, and the distance, are unchecked. About a fifth of the library was added after this comparison: most of its magnets, ordered alloys and semimetals, every crystal of over 24 atoms, and those with Pr, Nd or a noble gas.", "properties": {"work of separation": {"bar": "missed, with an error in a change of 1.18 J/m², against a bar of 0.45 and 1.44 for predicting no change", "least_change_taken_as_resolved": "1.45 J/m²"}, "contact potential": {"bar": "missed, with an error in a change of 0.41 eV, against a bar of 0.30 and 0.82 for predicting no change", "least_change_taken_as_resolved": "0.45 eV"}}}, "warnings": ["Nothing tests how far the two crystals would react in time, or whether this interface could be grown. Other faces, endings or oxygen contents can give very different values."], "substrate": {"formula": "Cu", "space_group": "Fm-3m", "lattice_lengths_A": [3.569, 3.569, 3.569], "face": "(111)", "cells_in_the_ending": 1, "outer_planes_before_relaxing": "Cu, Cu at 2.1 Å", "bare_work_function_eV": 4.9}, "film": {"formula": "ThTe", "space_group": "Pm-3m", "lattice_lengths_A": [3.852, 3.852, 3.852], "face": "(110)", "cells_in_the_ending": 1, "outer_planes_before_relaxing": "ThTe, ThTe at 2.7 Å", "on_the_relaxed_bare_face": "each element's outermost atom lies at a depth of 0.0 Å for Te and 0.3 Å for Th", "note": "The lattice lengths are the unstrained crystal's, and the bare levels the strained film's.", "bare_work_function_eV": 2.62}, "fit": "4 cells of ThTe(110) on 15 of Cu(111), with [001] along [10-1], in 82.8 Å² and 130 atoms; the film is strained by +0.3% and −1.7% in the plane and +0.8% along its normal", "values": {"work_of_separation_J_per_m2": 2.27, "shortest_distance_across_A": 2.68, "contact_potential_eV": -2.28}, "standard_errors": {}, "definitions": {"work_of_separation_J_per_m2": "The energy to part the interface into two relaxed slabs, with the film still strained.", "shortest_distance_across_A": "The shortest distance between an atom of the substrate and one of the film.", "contact_potential_eV": "The film's work function less the substrate's, on the bare faces that join."}, "search": ["the learned potential PET-MAD, with D3's dispersion, relaxed 32 placings, and has a work of separation of 2.32 J/m² for this one", "ThTe ends, before relaxing and in one cell of its face, in ThTe, ThTe at 2.7 Å"], "other_endings": [], "bonding": "shortest distance across 2.68 Å (Te–Cu, the film's atom first); contacts within 1.17 times their covalent radii and 0.7 Å of both atoms' shortest: Te–Cu 8.5 per nm² at 2.68–3.03 Å, Th–Cu 16.9 per nm² at 2.74–3.33 Å", "structure": {"cell_A": [[-7.572, 0.0, 0.0], [3.786, -10.929, 0.0], [0.0, 0.0, 38.4]], "symbols": "Cu Cu Cu Cu Cu Cu Cu Cu Cu Cu Cu Cu Cu Cu Cu Cu Cu Cu Cu Cu Cu Cu Cu Cu Cu Cu Cu Cu Cu Cu Cu Cu Cu Cu Cu Cu Cu Cu Cu Cu Cu Cu Cu Cu Cu Cu Cu Cu Cu Cu Cu Cu Cu Cu Cu Cu Cu Cu Cu Cu Cu Cu Cu Cu Cu Cu Cu Cu Cu Cu Cu Cu Cu Cu Cu Cu Cu Cu Cu Cu Cu Cu Cu Cu Cu Cu Cu Cu Cu Cu Th Te Th Te Th Te Th Te Th Te Th Te Th Te Th Te Th Te Th Te Th Te Th Te Th Te Th Te Th Te Th Te Th Te Th Te Th Te Th Te", "substrate_atoms": 90, "positions_from_the_learned_potential_A": [[-1.26, -8.02, 7.32], [-2.52, -7.29, 9.34], [-2.52, -8.74, 11.38], [-1.26, -8.01, 13.38], [-2.54, -7.3, 15.42], [-2.49, -8.74, 17.54], [-2.52, -5.83, 7.32], [-3.79, -5.11, 9.34], [-3.78, -6.56, 11.38], [-2.52, -5.82, 13.42], [-3.78, -5.09, 15.46], [-3.76, -6.55, 17.53], [-3.79, -3.65, 7.32], [-5.05, -2.92, 9.34], [-5.04, -4.37, 11.38], [-3.79, -3.63, 13.43], [-5.04, -2.89, 15.5], [-5.05, -4.37, 17.48], [-5.05, -1.46, 7.32], [-6.31, -0.73, 9.34], [-6.3, -2.18, 11.38], [-5.05, -1.46, 13.4], [-6.32, -0.74, 15.42], [-6.33, -2.16, 17.57], [1.26, -8.02, 7.32], [-0.0, -7.29, 9.34], [0.0, -8.74, 11.38], [1.28, -8.01, 13.39], [0.02, -7.31, 15.37], [0.01, -8.74, 17.58], [0.0, -5.83, 7.32], [-1.26, -5.11, 9.34], [-1.26, -6.56, 11.38], [0.0, -5.81, 13.41], [-1.26, -5.05, 15.46], [-1.23, -6.57, 17.33], [-1.26, -3.65, 7.32], [-2.52, -2.92, 9.34], [-2.52, -4.37, 11.38], [-1.26, -3.63, 13.42], [-2.54, -2.91, 15.49], [-2.54, -4.39, 17.57], [-2.52, -1.46, 7.32], [-3.79, -0.73, 9.34], [-3.78, -2.18, 11.38], [-2.51, -1.46, 13.4], [-3.77, -0.75, 15.39], [-3.79, -2.14, 17.64], [0.0, -10.21, 7.32], [-1.26, -9.48, 9.34], [-1.26, -10.93, 11.38], [0.01, -10.19, 13.42], [-1.25, -9.43, 15.44], [-1.24, -10.92, 17.34], [-3.79, -8.02, 7.32], [2.52, -7.29, 9.34], [2.53, -8.74, 11.38], [-3.79, -8.02, 13.4], [-5.03, -7.29, 15.46], [2.54, -8.74, 17.56], [-5.05, -5.83, 7.32], [1.26, -5.11, 9.34], [1.27, -6.56, 11.38], [-5.04, -5.83, 13.43], [1.25, -5.08, 15.45], [1.25, -6.58, 17.42], [1.26, -3.65, 7.32], [-0.0, -2.92, 9.34], [0.0, -4.37, 11.38], [-6.3, -3.64, 13.42], [0.01, -2.93, 15.48], [0.0, -4.42, 17.64], [0.0, -1.46, 7.32], [-1.26, -0.73, 9.34], [-1.26, -2.18, 11.38], [0.0, -1.46, 13.41], [-1.25, -0.73, 15.44], [-1.26, -2.19, 17.48], [2.52, -10.21, 7.32], [1.26, -9.48, 9.34], [1.27, -10.93, 11.38], [2.53, -10.2, 13.43], [1.27, -9.45, 15.47], [1.24, -10.92, 17.43], [-2.52, -10.21, 7.32], [-3.79, -9.48, 9.34], [-3.78, -10.93, 11.38], [-2.52, -10.2, 13.42], [-3.78, -9.47, 15.48], [-7.55, -0.01, 17.53], [-5.38, -5.99, 30.75], [-3.49, -3.26, 31.08], [-5.37, -3.26, 28.26], [-3.48, -6.0, 28.2], [-5.37, -6.0, 25.5], [-3.48, -3.26, 25.5], [-5.37, -3.26, 22.81], [-3.48, -5.99, 22.74], [-5.39, -5.99, 20.0], [-3.48, -3.28, 20.13], [-5.38, -0.53, 30.75], [0.3, -8.72, 31.08], [-1.59, -8.73, 28.26], [-3.48, -0.53, 28.2], [-5.37, -0.53, 25.5], [0.31, -8.73, 25.5], [-1.6, -8.73, 22.84], [-3.48, -0.54, 22.76], [-5.37, -0.5, 19.99], [0.3, -8.73, 20.26], [-1.6, -5.99, 30.75], [0.3, -3.26, 31.08], [-1.59, -3.26, 28.26], [0.3, -6.0, 28.2], [-1.58, -6.0, 25.5], [0.31, -3.26, 25.5], [-1.59, -3.27, 22.81], [0.31, -5.98, 22.76], [-1.59, -6.04, 19.99], [0.31, -3.26, 20.13], [-1.6, -0.53, 30.75], [-3.49, -8.72, 31.08], [2.2, -8.73, 28.26], [-7.27, -0.53, 28.2], [-1.58, -0.53, 25.5], [-3.48, -8.73, 25.5], [2.2, -8.73, 22.83], [-7.26, -0.53, 22.74], [-1.6, -0.54, 20.0], [-3.49, -8.73, 20.13]], "relaxed_positions_A": [[-1.26, -8.02, 7.32], [-2.52, -7.29, 9.34], [-2.52, -8.74, 11.38], [-1.26, -8.02, 13.41], [-2.52, -7.32, 15.46], [-2.48, -8.78, 17.62], [-2.52, -5.83, 7.32], [-3.79, -5.11, 9.34], [-3.78, -6.56, 11.38], [-2.52, -5.83, 13.44], [-3.76, -5.11, 15.48], [-3.75, -6.58, 17.56], [-3.79, -3.65, 7.32], [-5.05, -2.92, 9.34], [-5.04, -4.37, 11.38], [-3.78, -3.64, 13.44], [-5.02, -2.92, 15.53], [-5.03, -4.41, 17.51], [-5.05, -1.46, 7.32], [-6.31, -0.73, 9.34], [-6.3, -2.18, 11.38], [-5.04, -1.47, 13.42], [-6.3, -0.76, 15.45], [-6.29, -2.21, 17.58], [1.26, -8.02, 7.32], [-0.0, -7.29, 9.34], [0.0, -8.74, 11.38], [1.28, -8.02, 13.41], [0.03, -7.33, 15.42], [0.03, -8.78, 17.64], [0.0, -5.83, 7.32], [-1.26, -5.11, 9.34], [-1.26, -6.56, 11.38], [0.0, -5.83, 13.43], [-1.24, -5.08, 15.48], [-1.22, -6.6, 17.39], [-1.26, -3.65, 7.32], [-2.52, -2.92, 9.34], [-2.52, -4.37, 11.38], [-1.25, -3.64, 13.43], [-2.52, -2.93, 15.52], [-2.51, -4.42, 17.58], [-2.52, -1.46, 7.32], [-3.79, -0.73, 9.34], [-3.78, -2.18, 11.38], [-2.51, -1.47, 13.42], [-3.76, -0.77, 15.43], [-3.76, -2.17, 17.69], [0.0, -10.21, 7.32], [-1.26, -9.48, 9.34], [-1.26, -10.93, 11.38], [0.01, -10.2, 13.44], [-1.24, -9.46, 15.49], [-1.22, -10.96, 17.39], [-3.79, -8.02, 7.32], [2.52, -7.29, 9.34], [2.53, -8.74, 11.38], [-3.78, -8.03, 13.43], [-5.01, -7.32, 15.49], [2.55, -8.77, 17.61], [-5.05, -5.83, 7.32], [1.26, -5.11, 9.34], [1.27, -6.56, 11.38], [-5.04, -5.84, 13.44], [1.27, -5.1, 15.48], [1.27, -6.6, 17.45], [1.26, -3.65, 7.32], [-0.0, -2.92, 9.34], [0.0, -4.37, 11.38], [-6.29, -3.64, 13.44], [0.03, -2.95, 15.5], [0.03, -4.45, 17.68], [0.0, -1.46, 7.32], [-1.26, -0.73, 9.34], [-1.26, -2.18, 11.38], [0.01, -1.47, 13.42], [-1.23, -0.76, 15.45], [-1.23, -2.22, 17.52], [2.52, -10.21, 7.32], [1.26, -9.48, 9.34], [1.27, -10.93, 11.38], [2.53, -10.2, 13.44], [1.28, -9.47, 15.5], [1.27, -10.97, 17.44], [-2.52, -10.21, 7.32], [-3.79, -9.48, 9.34], [-3.78, -10.93, 11.38], [-2.51, -10.2, 13.44], [-3.76, -9.49, 15.51], [-7.54, -0.05, 17.55], [-5.43, -6.0, 30.87], [-3.54, -3.27, 31.2], [-5.42, -3.27, 28.38], [-3.53, -6.01, 28.31], [-5.42, -6.01, 25.62], [-3.52, -3.27, 25.62], [-5.42, -3.27, 22.86], [-3.53, -6.0, 22.88], [-5.42, -6.02, 20.05], [-3.52, -3.29, 20.2], [-5.43, -0.54, 30.87], [0.25, -8.73, 31.2], [-1.64, -8.74, 28.38], [-3.53, -0.54, 28.31], [-5.42, -0.54, 25.62], [0.26, -8.74, 25.62], [-1.64, -8.74, 22.88], [-3.52, -0.55, 22.89], [-5.41, -0.51, 20.05], [0.26, -8.74, 20.3], [-1.64, -6.0, 30.87], [0.25, -3.27, 31.2], [-1.64, -3.27, 28.38], [0.26, -6.01, 28.31], [-1.63, -6.01, 25.62], [0.26, -3.27, 25.62], [-1.63, -3.28, 22.85], [0.26, -6.0, 22.89], [-1.63, -6.05, 20.05], [0.26, -3.26, 20.19], [-1.64, -0.54, 30.87], [-3.54, -8.73, 31.2], [2.15, -8.74, 28.38], [-7.32, -0.54, 28.31], [-1.63, -0.54, 25.62], [-3.52, -8.74, 25.62], [2.16, -8.74, 22.87], [-7.31, -0.55, 22.88], [-1.64, -0.53, 20.05], [-3.54, -8.74, 20.2]], "largest_force_eV_per_A": 0.045}, "run_times": ["structure search with the learned potential PET-MAD and D3 (130 atoms): 133 s on 16 vCPUs (Intel Xeon).", "r²SCAN+rVV10 relaxation of a slab in our DFT code, 3 runs (40 to 130 atoms): 40 to 539 s each on 16 vCPUs (Intel Xeon).", "r²SCAN+rVV10 single point of a slab in our DFT code (130 atoms): 374 s on 60 vCPUs (Intel Xeon).", "r²SCAN+rVV10 single point of a slab in our DFT code, 2 runs (40 to 90 atoms): 42 to 257 s each on 16 vCPUs (AMD EPYC, Intel Xeon)."]}